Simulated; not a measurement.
{"formula": "NdSF", "space_group": "P4/nmm", "property": "electronic permittivity and Born charges", "method": {"name": "HSE06 perturbation theory, with the ions held, on the structure from r²SCAN", "program": "our DFT code", "known_error": "In our tests of HSE06 on 19 crystals without moments, the electronic permittivity was typically 2% from the measured one, and at worst 35% too low, but no tested crystal had 4f in the core."}, "notes": ["The indices and the reflectance, at normal incidence, hold well below the gap and above the vibrations, and the polarisability is by Clausius and Mossotti's relation. A single permittivity is a mean over directions, and the single index and the reflectance follow from the mean electronic permittivity. The principal indices are listed lowest first, and the birefringence is their spread.", "Tensors have x along a and y in the plane of a and b, and a Born tensor is that of the atom at its site's listed position, with a row for each direction of the field.", "The structure's stability wasn't tested in HSE06.", "The remaining notes are on the crystal's structure and ground state.", "Nd is calculated as trivalent, with its 4f electrons held in the core, so their moment and levels are left out. Its PAW file is pslibrary's, regenerated with an added f projector that was set by agreement with VASP.", "The gap in r²SCAN is typically 20 to 30% too narrow, by our tests."], "structure": {"origin_choice": 2, "cell": {"a": 3.946, "c": 6.935}, "sites": [["Nd", "2c", 0.25, 0.25, 0.2281], ["S", "2c", 0.25, 0.25, 0.6487], ["F", "2a", 0.75, 0.25, 0]], "relaxed_in": "r²SCAN", "starting_structure": "a measured one from the Crystallography Open Database"}, "values": {"electronic_permittivity": 5.11, "refractive_index": 2.26, "principal_refractive_indices": [2.082, 2.344, 2.344], "birefringence": 0.261, "reflectance_below_the_gap": 0.149, "electronic_polarisability_Å3_per_formula_unit": 7.45, "electronic_permittivity_tensor": [[5.49, 0, 0], [0, 5.49, 0], [0, 0, 4.34]], "born_charges_e": [{"site": "Nd", "mean": 4.02, "tensor": [[4.11, 0, 0], [0, 4.11, 0], [0, 0, 3.86]]}, {"site": "S", "mean": -2.34, "tensor": [[-2.73, 0, 0], [0, -2.73, 0], [0, 0, -1.56]]}, {"site": "F", "mean": -1.69, "tensor": [[-1.38, 0, 0], [0, -1.38, 0], [0, 0, -2.3]]}]}, "measured": ["Measured: refractive index 2.04 (at 589 nm, middle principal value).", "Measured: refractive index 2.04 (tetragonal, PbFCl type, least principal value, immersion)."], "ground_state": {"method": "r²SCAN", "program": "our DFT code", "energy_above_hull_meV_per_atom": 0, "magnetic_order_without_4f_moments": "none"}, "run_times": {"this_property": ["Our DFT code, HSE06 single point (6 atoms, 75 k-points): 19 s on 16 vCPUs (AMD EPYC).", "Our DFT code, HSE06 DFPT permittivity and Born charges with their ground state (6 atoms, 75 k-points, 144-point k-mesh for the field's response in a reduced basis, 600-point k-mesh for the sum of the electric susceptibility, 18-point k-mesh for the exact exchange in that response): 4.5 min on 16 vCPUs (AMD EPYC).", "Together these used 77 vCPU-minutes."]}}